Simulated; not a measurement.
{"formula": "BaNb2V2O11", "space_group": "R-3m", "property": "vacancy", "of": {"defect": "O vacancy", "site": ["O", "6c", 0, 0, 0.3402], "charge": 0}, "method": {"name": "r²SCAN supercell, relaxed in a fixed cell", "program": "dft", "known_error": "In 25 pure metals the vacancy's energy was 0.3 eV from the measured one on average and up to 1.1 eV off, and O's in twelve oxides 0.8 eV and up to 1.9; no alloy or metallic compound was checked, and of magnetic compounds only two oxides, whose O vacancies were 0.3 and 0.9 eV too high."}, "notes": ["Those differ slightly, which adds to the error of any difference between the runs, and can by itself fail a check.", "It is in a supercell of 64 atoms that repeats every 11.1 Å.", "In the compound the chemical potential of O is at most its element's, and wherever it is lower, the vacancy costs less by as much.", "Only the neutral defect was calculated, though in a crystal with a gap a charged one may cost less.", "An element's sites are numbered in the order in which the structure lists them.", "The remaining notes are on the crystal's structure and ground state.", "In our tests on thirteen oxides of pentavalent V, the gap in r²SCAN was from 13% narrower than the measured one to 30% wider, and more often wider."], "values": {"formation_energy_with_its_atom_put_in_its_element_eV": 4.61, "element_as": "O₂ molecules", "change_of_net_moment_muB": 0.0}, "structure": {"cell": {"a": 5.556, "c": 28.258}, "sites": [["Ba", "3a", 0, 0, 0], ["Nb", "6c", 0, 0, 0.1306], ["V", "6c", 0, 0, 0.3982], ["O", "6c", 0, 0, 0.3402], ["O", "9d", 0.5, 0, 0.5], ["O", "18h", 0.1616, 0.8384, 0.0831]], "relaxed_in": "r²SCAN", "starting_structure": "a calculated one from the Materials Project"}, "ground_state": {"method": "r²SCAN", "program": "dft", "energy_above_hull_meV_per_atom": 0, "magnetic_order": "none"}, "notes_on_the_results": {"notes": ["Of the sites that DFT relaxed, the cheapest is O1. With no atom moved, it would take 5.37 eV in a run without spin, and perhaps far less with spin.", "Relaxing moves the nearest atom, V, by 0.45 Å outwards.", "The crystal's gap in r²SCAN is 2.62 eV, and the vacancy leaves 2.0 electrons in it, about 2.3 eV above the valence band.", "A learned potential (PET-OMat) finds the crystal itself ready to distort, which may be its own error, so DFT started from the undistorted crystal. Other minima weren't looked for, and one may be lower. Also relaxed: O2, 0.05 eV higher (its largest move is Nb's 0.35 Å and its highest filled level lies about 2.8 eV above the valence band); O3, 0.51 eV higher (its largest move is O's 0.89 Å, its shortest new contact is Ba–O at 2.69 Å and its highest filled level lies about 2.5 eV above the valence band)."]}, "run_times": {"this_property": ["The learned potential PET-OMat, relaxations of a supercell with a vacancy (63 atoms, 3 defect positions): 1.9 min on 16 vCPUs (AMD EPYC).", "r²SCAN relaxation in a fixed cell, 2 runs (63 atoms, 9 k-points): 25 s (spin-polarised, 5 steps) and 35 s (10 steps) on 16 vCPUs.", "r²SCAN relaxation in a fixed cell, 2 runs (63 atoms, 9 k-points, 11 steps): 5 s each on one H100 GPU.", "r²SCAN relaxation in a fixed cell (64 atoms, 9 k-points, 7 steps): 89 s on 4 vCPUs (Intel Xeon Platinum 8375C).", "r²SCAN single point, 2 runs (63 atoms, 9 k-points, spin-polarised): 4.4 to 19 min each on 4 vCPUs.", "r²SCAN single point, 8 runs: from 5 s (16 atoms, 36 k-points) to 2.2 min (63 atoms, 9 k-points, spin-polarised) on 4 vCPUs, summing to 7.3 min.", "r²SCAN single point (63 atoms, 16 k-points, spin-polarised): 37 s on 16 vCPUs (AMD EPYC).", "Together these used 3.1 vCPU-hours and 10 s of an H100.", "Its runs, timed or not, include those on the perfect crystal, but not any shared ones behind its element's energy."]}}